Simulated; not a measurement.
{"formula": "SrAg2F8", "space_group": "I-4", "property": "electric field gradients and quadrupole couplings", "method": {"name": "r²SCAN", "program": "dft", "known_error": "In our tests on 74 crystals, 83 quadrupole couplings of various elements lay typically 10% from the measured ones, and within 25% four times in five, though small ones can be far off."}, "notes": ["The gradients are for atoms at rest. Vzz is the tensor's principal value of largest size. A coupling is the size of eQVzz/h, for the isotope's tabulated quadrupole moment Q (Stone, IAEA, INDC(NDS)-0833, 2021). A site's number counts its element's sites in the structure's order.", "The remaining notes are on the crystal's structure and ground state.", "In our tests on oxides and fluorides of Cu or Ag that is beyond divalent, the gap in r²SCAN was typically 45 to 65% narrower than HSE06's, which may itself be too wide."], "structure": {"cell": {"a": 9.477, "c": 7.019}, "sites": [["Ag", "8g", 0.1615, 0.2213, 0.618], ["Sr", "2a", 0, 0, 0], ["Sr", "2c", 0, 0.5, 0.25], ["F", "8g", 0.0217, 0.8359, 0.7089], ["F", "8g", 0.0435, 0.7674, 0.2894], ["F", "8g", 0.0939, 0.4021, 0.5458], ["F", "8g", 0.1557, 0.233, 0.014]], "relaxed_in": "r²SCAN", "starting_structure": "a guess, made by putting other elements into another crystal's structure, and relaxing or resizing it with learned potentials"}, "values": {"sites": {"Ag": {"Vzz_1e21_V_per_m2": -19.6, "asymmetry": 0.08}, "Sr1": {"Vzz_1e21_V_per_m2": -2.31, "asymmetry": 0.0, "Vzz_axis": "along c", "isotope": "87Sr", "quadrupole_coupling_size_MHz": 17.0, "highest_NQR_line_MHz": 2.83}, "Sr2": {"Vzz_1e21_V_per_m2": -5.51, "asymmetry": 0.0, "Vzz_axis": "along c", "isotope": "87Sr", "quadrupole_coupling_size_MHz": 40.6, "highest_NQR_line_MHz": 6.77}, "F1": {"Vzz_1e21_V_per_m2": 20.8, "asymmetry": 0.16}, "F2": {"Vzz_1e21_V_per_m2": 19.7, "asymmetry": 0.09}, "F3": {"Vzz_1e21_V_per_m2": 23.1, "asymmetry": 0.08}, "F4": {"Vzz_1e21_V_per_m2": 20.6, "asymmetry": 0.04}}}, "ground_state": {"method": "r²SCAN", "program": "dft", "energy_above_hull_meV_per_atom": 0, "magnetic_order": "none"}, "run_times": {"this_property": ["r²SCAN single point with electric field gradients (22 atoms, 160 k-points): 14 s on 16 vCPUs (AMD EPYC)."]}}